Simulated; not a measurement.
{"series": "BHN(CH3)2*, on the clean faces of conductors", "what_changes": "the face", "about": "These values are gathered from the members' own records, and the series may have further members that aren't given here. A pair of members is compared in the methods that have both. The methods disagree on it if two put it in opposite orders, each by more than any stated margin, and it's otherwise too close to tell if one is within that margin. Signs are counted likewise. A percentage is null where the mean size is within the margin. Agreement between methods doesn't show that they're right.", "quantities": [{"quantity": "the energy of BH3(g) + NH3(g) + 2 CH4(g) → BHN(CH3)2* + 3.5 H2(g), in eV", "methods_and_checks": ["Plane-wave PAW DFT. rev-vdW-DF2 made the structures and vibrations, from starts that learned potentials proposed, and r²SCAN+rVV10, optB88-vdW and RPBE are single points on those structures. optB88-vdW is close kin to rev-vdW-DF2, so their agreement shows little, and RPBE has no dispersion, so it binds large fragments too weakly. A star marks what is adsorbed. Each fragment is alone in its cell on a clean face, where a film that grows is crowded and rough. Energies are electronic, with no zero-point energy unless they say so. Against 9 binding energies of H, O and small molecules on Ru, Rh and Ir, derived from measurements, the mean absolute error was 0.33 eV (29% of the mean size) in rev-vdW-DF2, 0.49 (43%) in r²SCAN+rVV10, 0.33 (29%) in optB88-vdW and 0.29 (25%) in RPBE. In rev-vdW-DF2, all of them were too strong. RPBE's error is mostly that of NH₃ and two alkanes, which it binds too weakly or not at all. In rev-vdW-DF2, 7 differences between them of over 0.2 eV (0.61 on average) were 25% off, and 100% had the right sign. So rev-vdW-DF2 missed our pass mark (0.2 eV and 25%, with differences under 50% off and 85% right in sign). Trends between faces are barely tested. No measured case had a halogen, a precursor or a large ligand, or was on Mo or a compound."], "members": [{"member": "Mo(110)", "rev-vdW-DF2": -1.57, "r²SCAN+rVV10": -1.51, "optB88-vdW": -1.47, "RPBE": -0.11}, {"member": "Mo(111)", "rev-vdW-DF2": -1.38, "r²SCAN+rVV10": -1.37, "optB88-vdW": -1.23, "RPBE": 0.12}, {"member": "Mo(321)", "rev-vdW-DF2": -1.82, "r²SCAN+rVV10": -1.83, "optB88-vdW": -1.66, "RPBE": -0.25}, {"member": "W(110)", "rev-vdW-DF2": -1.8, "r²SCAN+rVV10": -1.87, "optB88-vdW": -1.66, "RPBE": -0.36}], "agreement": {"margin": 0.05, "all methods but RPBE": {"on_each_member's_sign": {"agree": 4, "disagree": 0}, "on_each_pair's_order": {"agree": 5, "disagree": 0, "too_close_to_tell": 1}}, "all methods": {"on_each_member's_sign": {"agree": 3, "disagree": 1}, "on_each_pair's_order": {"agree": 5, "disagree": 0, "too_close_to_tell": 1}}, "r²SCAN+rVV10 against rev-vdW-DF2": {"on_each_member's_sign": {"agree": 4, "disagree": 0}, "on_each_pair's_order": {"agree": 5, "disagree": 0, "too_close_to_tell": 1}, "mean_difference": -0.0025, "mean_absolute_difference_as_percent_of_the_mean_size": 2.3, "mean_absolute_difference_in_changes_between_members_as_percent_of_their_mean_size": 26.5}, "optB88-vdW against rev-vdW-DF2": {"on_each_member's_sign": {"agree": 4, "disagree": 0}, "on_each_pair's_order": {"agree": 5, "disagree": 0, "too_close_to_tell": 1}, "mean_difference": 0.138, "mean_absolute_difference_as_percent_of_the_mean_size": 8.4, "mean_absolute_difference_in_changes_between_members_as_percent_of_their_mean_size": 12.3}, "RPBE against rev-vdW-DF2": {"on_each_member's_sign": {"agree": 3, "disagree": 1}, "on_each_pair's_order": {"agree": 5, "disagree": 0, "too_close_to_tell": 1}, "mean_difference": 1.49, "mean_absolute_difference_as_percent_of_the_mean_size": 90.9, "mean_absolute_difference_in_changes_between_members_as_percent_of_their_mean_size": 27.7}}}]}